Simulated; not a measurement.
{"formula": "AgAlGeO4", "space_group": "I-4", "property": "Seebeck coefficient against doping and temperature", "of": {"carriers": "holes"}, "method": {"name": "Boltzmann equation at a constant relaxation time, on HSE06's bands with spin–orbit coupling, as our own script fitted them to its levels and r²SCAN's", "program": "The DFT code and BoltzTraP2 26.3.1", "known_error": "In our only tests with gaps over 1 eV in r²SCAN, on three oxides and TiCoSb, whose gaps reach 2.2 eV, it fell short of all 14 measured coefficients, typically by a third."}, "notes": ["BoltzTraP2 interpolated the bands from 178 k-points that symmetry leaves distinct, and misses further points near the edges by about 1 meV.", "Each mass is that of one parabolic band with as many holes and the same conductivity or Seebeck coefficient.", "The values without an axis are for grains of all orientations side by side.", "While one sign of carrier conducts, the coefficient depends on how the relaxation time changes with energy, and not on its length. The second set of values has scattering in proportion to the density of states, which in doped crystals missed measurements by more, nearly always falling short, and sometimes had the wrong sign.", "Doping only moves the Fermi level in the static crystal's bands, which is crude at 10²¹ per cm³. Phonon drag and polarons are left out, and whether the crystal can be so doped or so heated isn't calculated.", "The remaining notes are on the crystal's structure and ground state.", "r²SCAN puts Cu's and Ag's filled d levels too high, so such a compound's gap is typically 0.8 to 1.5 eV too narrow, and can close."], "caution": "Some of these results are doubtful; see the notes after them.", "structure": {"cell": {"a": 5.059, "c": 7.82}, "sites": [["Ag", "2a", 0, 0, 0], ["Al", "2b", 0, 0, 0.5], ["Ge", "2c", 0, 0.5, 0.25], ["O", "8g", 0.1417, 0.2533, 0.3764]], "relaxed_in": "r²SCAN", "starting_structure": "a calculated one from the Alexandria database"}, "values": {"net_doping_per_cm3": [1e+18, 1e+19, 1e+20, 1e+21], "seebeck_coefficient_microvolt_per_K": {"300 K": [768, 570, 373, 183], "600 K": [826, 628, 429, 230], "900 K": [843, 645, 446, 245]}, "seebeck_coefficient_with_scattering_by_density_of_states_microvolt_per_K": {"300 K": [706, 508, 313, 140], "600 K": [799, 600, 403, 210], "900 K": [834, 635, 437, 239]}, "seebeck_coefficient_by_axis_microvolt_per_K": {"a": {"300 K": [768, 569, 372, 183], "600 K": [825, 626, 428, 229], "900 K": [842, 643, 445, 244]}, "c": {"300 K": [778, 580, 382, 191], "600 K": [836, 637, 439, 240], "900 K": [852, 654, 455, 255]}}, "conductivity_over_relaxation_time_1e18_per_ohm_m_s": {"300 K": [0.0073, 0.073, 0.73, 6.9], "600 K": [0.0057, 0.057, 0.57, 5.5], "900 K": [0.0046, 0.046, 0.45, 4.4]}, "conductivity_over_relaxation_time_by_axis_1e18_per_ohm_m_s": {"a": {"300 K": [0.0099, 0.099, 0.98, 9.3], "600 K": [0.0077, 0.077, 0.76, 7.3], "900 K": [0.0061, 0.061, 0.61, 5.8]}, "c": {"300 K": [0.0022, 0.022, 0.21, 2.1], "600 K": [0.0018, 0.018, 0.18, 1.8], "900 K": [0.0015, 0.015, 0.15, 1.5]}}, "fermi_level_below_the_valence_band_top_eV": {"300 K": [-0.17, -0.11, -0.05, 0.02], "600 K": [-0.39, -0.27, -0.15, -0.03], "900 K": [-0.63, -0.45, -0.27, -0.09]}, "conductivity_mass_in_electron_masses": {"300 K": [3.8, 3.8, 3.9, 4.1], "600 K": [4.9, 4.9, 4.9, 5.2], "900 K": [6.2, 6.2, 6.2, 6.5]}, "seebeck_mass_in_electron_masses": {"300 K": [8.4, 8.4, 8.4, 8.3], "600 K": [6.6, 6.6, 6.5, 6.2], "900 K": [5.0, 5.0, 5.0, 4.7]}, "highest_power_factor_over_relaxation_time_1e10_W_per_m_K2_s": {"300 K": 23, "600 K": 29, "900 K": 26}, "doping_at_that_power_factor_per_cm3": {"300 K": 1e+21, "600 K": 1e+21, "900 K": 1e+21}, "seebeck_coefficient_at_that_power_factor_microvolt_per_K": {"300 K": 183, "600 K": 230, "900 K": 245}, "gap_of_these_bands_eV": 3.4}, "ground_state": {"method": "r²SCAN", "program": "dft", "energy_above_hull_meV_per_atom": 63, "magnetic_order": "none"}, "notes_on_the_results": {"notes": ["The bands are r²SCAN's, corrected by a fit to HSE06's own levels at 60 k-points. Near the edges the fit misses a point that is left out of it by about 1 meV, on average.", "The bands have a gap of 3.40 eV, against a gap of 2.10 eV in r²SCAN with spin–orbit coupling.", "Within 0.3 eV of their top, the valence bands have maxima at a point near k = (0.06, 0.62, 0) (4 valleys, in one spin–orbit branch) and at the zone-boundary point k = (0.5, 0, 0.5) (4 valleys, in one spin–orbit branch, 0.03 eV lower). Here k is in the reciprocal axes of the conventional cell. Valleys with a barrier of under 15 meV between them count as one. Where the coupling parts the spins, a valley that is named for a point may lie beside it.", "The highest power factor is sought among the dopings of 10¹⁷ to 10²¹ per cm³ that give the coefficient the carriers' own sign, and leave the Fermi level within 0.5 eV of the gap. At 300, 600 and 900 K it is still rising at one of those limits."]}, "run_times": {"this_property": ["r²SCAN+SOC single point with band energies, 2 runs (7 atoms, 5×5×5 k-mesh): 11 s (bands at 67 k-points) and 14 s (bands at 113 k-points) on 16 vCPUs.", "r²SCAN+SOC single point with band energies, 3 runs (7 atoms, 5×5×5 k-mesh): from 20 s (bands at 14 k-points) to 22 s (bands at 21 k-points) on 4 vCPUs (Intel Xeon), summing to 62 s.", "Gaussian-process model of a hybrid's correction to the bands, 3 runs: 2 s each on 4 vCPUs (AMD EPYC), summing to 6 s.", "HSE06+SOC single point with band energies, 2 runs (7 atoms, 4×4×4 k-mesh, light settings): 81 s (bands at 26 k-points) and 2.0 min (bands at 20 k-points) on 16 vCPUs (Intel Xeon).", "BoltzTraP2, band interpolation and Boltzmann transport (7 atoms, 10 bands, 178 irreducible k-points): 8 s on 4 vCPUs (AMD EPYC).", "BoltzTraP2, band interpolation and search for valleys (7 atoms, 10 bands, 178 irreducible k-points): 3 s on 4 vCPUs (AMD EPYC).", "Together these used 65 vCPU-minutes."]}}